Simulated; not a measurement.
{"formula": "Ba2EuTaO6", "space_group": "R-3", "property": "relaxed structure and formation energy", "method": {"name": "r²SCAN", "program": "dft", "known_error": "On oxides and halides in our tests, it missed measured formation enthalpies by 0.07 eV per atom and volumes by 1% on average. Its competing phases and elements may have used any of our builds. Put on one zero, their energies agreed within 0.13 meV per atom in nine of ten, but about one magnetic run in fifty ended in another state."}, "notes": ["The values with spin–orbit coupling rest on a further run, with no atom moved and the spins started along c. All the others leave it out.", "The hull is built from a list of measured and predicted phases of these elements, in the same method. Most of those were relaxed by a learned potential and then loosely by DFT, which in a few left the potential's cell as it was.", "In our tests the cohesive energies of 22 transition metals missed by 0.4 eV per atom on average, and a compound carries its elements' errors in proportion.", "The formation energy is relative to bcc Ba, distorted bcc Eu (antiferromagnetic in r²SCAN), bcc Ta and O₂ molecules.", "r²SCAN puts Eu's filled 4f levels too high, which narrows the gap of a compound of divalent Eu or closes it, and its volume can be 5% too small. It also binds trivalent Eu too weakly, by about 0.6 eV for each Eu atom beyond its usual error, in our test against measurement.", "Beside the open 4f shell of trivalent Ce, Eu or Yb, the gap in r²SCAN usually opens at the 4f levels, and was 4 to 8 times too narrow in our tests on five oxides.", "r²SCAN can choose the wrong magnetic order, or give one to a crystal that really has none."], "caution": "Some of these results are doubtful; see the notes after them.", "structure": {"cell": {"a": 6.053, "c": 14.617}, "sites": [["Ba", "6c", 0, 0, 0.2511], ["Eu", "3a", 0, 0, 0], ["Ta", "3b", 0, 0, 0.5], ["O", "18f", 0.0257, 0.4693, 0.2453]], "relaxed_in": "r²SCAN", "before_relaxation": {"source": "a calculated one from the Materials Project", "space_group": "I4/m", "cell": {"a": 6.088, "c": 8.652}, "sites": [["Ba", "4d", 0, 0.5, 0.25], ["Eu", "2a", 0, 0, 0], ["Ta", "2b", 0, 0, 0.5], ["O", "4e", 0, 0, 0.2679], ["O", "8h", 0.2492, 0.2845, 0]]}}, "values": {"formation_energy_eV_per_atom": -3.267, "energy_above_hull_meV_per_atom": 0, "cohesive_energy_eV_per_atom": 6.39, "band_gap_eV": 0.57, "gap_is_direct": false, "least_direct_gap_eV": 0.79, "density_g_per_cm3": 7.56, "volume_Å3_per_atom": 15.46, "magnetic_order": "ferromagnetic", "kind_of_order_is_decided_in_this_method": false, "net_moment_μB_per_formula_unit": 6.0, "formation_energy_with_spin_orbit_eV_per_atom": -3.274, "band_gap_with_spin_orbit_eV": 0.49, "dimensions_of_bonding": 3, "is_polar": false, "nearest_neighbours_Å": {"Ta–O": 2.0, "Eu–O": 2.29, "Ba–O": 2.77}, "neighbours": {"Ba": "12 O at 2.77 to 3.29 Å [distorted BaO₁₂ cuboctahedron]", "Eu": "6 O at 2.29 Å [EuO₆ octahedron]", "Ta": "6 O at 2.00 Å [TaO₆ octahedron]", "O": "1 Ta at 2.00 Å, 1 Eu at 2.29 Å and 4 Ba at 2.77 to 3.29 Å"}, "shortest_distances_of_other_pairs_Å": {"Ba–Ta": 3.64, "Ba–Eu": 3.67}, "lowest_mixture_of_other_formulas": [{"formula": "Ba4Ta2O9", "space_group": "P6_3/m", "share_of_atoms": 0.75, "formation_energy_eV_per_atom": -3.232, "structure_is_from": "the Materials Project"}, {"formula": "Eu2O3", "space_group": "Ia-3", "share_of_atoms": 0.25, "formation_energy_eV_per_atom": -3.137}], "energy_above_that_mixture_meV_per_atom": -59}, "notes_on_the_results": {"notes": ["DFT reaches this structure both by itself and after a learned potential has taken the relaxation's first steps. No distortion of lower symmetry was looked for, except any that an order of spins or orbitals brings, so the crystal may be unstable against one.", "Opposed spins lay about as low or lower in the rougher runs, and that order may not have been relaxed in the structure by which parallel spins then gained, so the kind of order isn't decided.", "The crystal's relaxation began in space group I4/m with 10 atoms in the primitive cell, and didn't keep that symmetry.", "Through its 12 O, Ba shares faces with 6 Ba, 4 Eu and 4 Ta, and corners with 12 Ba. Through its 6 O, Eu shares faces with 8 Ba, and corners with 6 Ta. Through its 6 O, Ta shares faces with 8 Ba, and corners with 6 Eu.", "Another structure of this formula, one from the Materials Project in space group I4/m, lies 1 meV per atom above the crystal, which counts as a tie, and has nearly the same volume.", "The relaxed crystal is itself among the listed phases, one built by analogy with a form of Ba₂LaTaO₆.", "Its Eu has a moment of about 6 μB, which marks it as trivalent, or nearly so. The real trivalent ion has no moment in its ground state, since its orbital moment, which is left out here, cancels its spin. r²SCAN also puts its one empty majority-spin 4f level at or just above the Fermi level, which closes any real gap or makes it far too narrow.", "The band gap is indirect, from Γ to the zone-boundary point k = (0, 0, 1.5). Both edges of the gap belong to the majority spin. The least direct gap within one spin lies at a point near k = (0.19, 0.23, 0.03). Here k is in the reciprocal axes of the conventional cell."]}, "run_times": {"relaxation_and_ground_state": ["r²SCAN single point, 5 runs (10 atoms, spin-polarised): from 15 s (5×5×5 k-mesh, light settings) to 28 s (200 k-points, light settings) on 4 vCPUs (AMD EPYC), summing to 1.8 min.", "r²SCAN single point, 2 runs (spin-polarised): 27 s (10 atoms, 576 k-points) and 38 s (20 atoms, 100 k-points, light settings) on 16 vCPUs (AMD EPYC).", "r²SCAN relaxation, 2 runs (10 atoms, spin-polarised): 37 s (6×6×6 k-mesh, 5 steps) and 38 s (5×5×5 k-mesh, 7 steps) on 16 vCPUs (AMD EPYC).", "r²SCAN single point, 7 runs (spin-polarised): from 13 s (10 atoms, 252 k-points) to 34 s (20 atoms, 126 k-points) on 16 vCPUs (AMD EPYC), summing to 2.8 min.", "r²SCAN single point, 2 runs (10 atoms, 5×5×5 k-mesh, spin-polarised, light settings): 14 s each on 4 vCPUs (AMD EPYC).", "r²SCAN relaxation, 2 runs (spin-polarised): 17 s (10 atoms, 5×5×5 k-mesh, 6 steps) and 71 s (20 atoms, 75 k-points, 11 steps) on 16 vCPUs (AMD EPYC).", "r²SCAN single point with band energies, 3 runs (10 atoms, 252 k-points, spin-polarised): from 19 s (bands at 15 k-points) to 26 s (bands at 422 k-points) on 16 vCPUs (AMD EPYC), summing to 67 s.", "r²SCAN single point with band energies (10 atoms, 80 k-points, bands at 14 k-points, spin-polarised): 27 s on 4 vCPUs (AMD EPYC).", "r²SCAN+SOC single point with band energies (10 atoms, 80 k-points, bands at 14 k-points): 68 s on 16 vCPUs (AMD EPYC).", "Together these used 2.5 vCPU-hours."]}}